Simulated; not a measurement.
{"formula": "HfNiPd", "space_group": "I4mm", "property": "plasma frequency and Fermi velocity", "method": {"name": "r²SCAN", "program": "The DFT code and BoltzTraP2 26.3.1", "known_error": "In our tests on 28 metals, its plasma frequencies missed the measured ones by 13% in the median and were mostly too high, most of all in the magnets Fe and FeSn, at 1.7 and 2.6 times the measured."}, "notes": ["BoltzTraP2 interpolated the bands from 387 irreducible k-points. The sums over the Fermi surface are at 300 K, without spin–orbit coupling. The plasma frequency is Drude's, unscreened. All electrons are taken to have one mean free path λ, which isn't calculated. Correlations that make electrons heavier are left out."], "structure": {"cell": {"a": 3.292, "c": 8.521}, "sites": [["Hf", "2a", 0, 0, 0], ["Ni", "2a", 0, 0, 0.3484], ["Pd", "2a", 0, 0, 0.6751]], "relaxed_in": "r²SCAN", "starting_structure": "a calculated one from the Alexandria database"}, "values": {"plasma_frequency_eV": 4.75, "rms_fermi_velocity_1e5_m_per_s": 4.41, "resistivity_times_mean_free_path_1e-16_ohm_m2": 10.5, "lowest_plasma_frequency_eV": 3.55, "highest_plasma_frequency_eV": 5.24, "resistivity_times_mean_free_path_along_best_axis_1e-16_ohm_m2": 8.84, "resistivity_times_mean_free_path_along_worst_axis_1e-16_ohm_m2": 17.1}, "ground_state": {"method": "r²SCAN", "program": "dft", "energy_above_hull_meV_per_atom": 100, "magnetic_order": "none"}, "notes_on_the_results": {"notes": ["The plasma frequency is 5.24 eV in the ab plane and 3.55 along c, with a root mean square of 4.75. On their own k-mesh, these sums have 0.68 states per eV and atom at the Fermi level.", "The resistivity times λ is 8.84 × 10⁻¹⁶ Ω m² in the ab plane and 17.1 along c, with a harmonic mean of 10.5."]}, "run_times": {"this_property": ["r²SCAN single point with band energies, 3 runs (3 atoms, 972 k-points): from 11 s (bands at 320 k-points) to 29 s (bands at 387 k-points) on 4 vCPUs, summing to 61 s.", "BoltzTraP2, band interpolation and Boltzmann transport, 2 runs (3 atoms, 2 bands): 6 s (387 irreducible k-points) and 7 s (153 irreducible k-points) on 4 vCPUs.", "Together these used 4.9 vCPU-minutes."]}}